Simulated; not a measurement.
{"formula": "Ta3NiAl2N", "space_group": "Fd-3m", "property": "electric field gradients and quadrupole couplings", "method": {"name": "r²SCAN", "program": "our DFT code", "known_error": "In our tests on 74 crystals, 83 quadrupole couplings of various elements lay typically 10% from the measured ones, and within 25% four times in five, though small ones can be far off."}, "notes": ["The gradients are for atoms at rest. Vzz is the tensor's principal value of largest size. A coupling is the size of eQVzz/h, for the isotope's tabulated quadrupole moment Q (Stone, IAEA, INDC(NDS)-0833, 2021).", "Spin–orbit coupling is left out, which can move the gradients at and beside Ta. In our tests it moved some heavy elements' by next to nothing, and Bi's in Bi₂Se₃ by over half.", "The gradient at Ni is less sure than the known error says. In our repeats of gradients over 0.3 × 10²¹ V/m² that passed our other checks, our DFT code's and VASP's sizes differed by over a quarter at 17 of 48 sites of Ni and 12 of 44 of Ir, against 4% of all others."], "caution": "Some of these results are doubtful; see the notes after them.", "structure": {"origin_choice": 2, "cell": {"a": 11.498}, "sites": [["Ta", "48f", 0.4379, 0.125, 0.125], ["Ni", "16c", 0, 0, 0], ["Al", "32e", 0.2075, 0.2075, 0.2075], ["N", "16d", 0.5, 0.5, 0.5]], "relaxed_in": "r²SCAN", "starting_structure": "a guess, made by putting other elements into another crystal's structure, and relaxing or resizing it with learned potentials"}, "values": {"sites": {"Ta": {"Vzz_1e21_V_per_m2": -12.3, "asymmetry": 0.43, "isotope": "181Ta", "quadrupole_coupling_size_MHz": 944, "highest_NQR_line_MHz": 198}, "Ni": {"Vzz_1e21_V_per_m2": 1.18, "asymmetry": 0.0, "isotope": "61Ni", "quadrupole_coupling_size_MHz": 4.62, "highest_NQR_line_MHz": 2.31}, "Al": {"Vzz_1e21_V_per_m2": 0.32, "asymmetry": 0.0, "Vzz_axis": "along ⟨111⟩", "isotope": "27Al", "quadrupole_coupling_size_MHz": 1.14, "highest_NQR_line_MHz": 0.342}, "N": {"Vzz_1e21_V_per_m2": -0.16, "asymmetry": 0.0, "isotope": "14N", "quadrupole_coupling_size_MHz": 0.077, "highest_NQR_line_MHz": 0.058}}}, "ground_state": {"method": "r²SCAN", "program": "our DFT code", "energy_above_hull_meV_per_atom": 0, "magnetic_order": "none"}, "notes_on_the_results": {"notes": ["Among the atoms of Al, Vzz lies along 4 different directions.", "By Löwdin's projections, Al's p orbital along the axis of Vzz holds 0.82 electrons, and the two across it 0.90 each on average. These counts move charge from anions to cations, so they compare only between sites with like neighbours, and to about 0.03 electron. In our tests an imbalance of under 0.2 electron followed the gradient poorly.", "At Ta, Ni and N, a coarser mesh of k-points may change the gradient by up to a quarter, or by 0.04 × 10²¹ V/m² where it is small."]}, "run_times": {"this_property": ["Our DFT code, r²SCAN single point with electric field gradients (28 atoms, 7×7×7 k-mesh): 11 s on 16 vCPUs (Intel Xeon).", "Our DFT code, r²SCAN single point with electric field gradients (28 atoms, 5×5×5 k-mesh): 26 s on 4 vCPUs (Intel Xeon).", "Our DFT code, r²SCAN single point (28 atoms, 6×6×6 k-mesh): 51 s on 4 vCPUs (Intel Xeon).", "Together these used 8.1 vCPU-minutes."]}}